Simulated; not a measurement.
{"formula": "RbScPuCl6", "space_group": "P-31c", "property": "band gap", "method": {"name": "HSE06, without phonons or spin–orbit coupling", "program": "dft", "known_error": "We have no test on such magnets, and in our tests on four magnetic dioxides of actinides HSE06 missed the measured gap by 0.3 eV on average."}, "notes": ["The least direct gap is taken within one spin.", "Spin–orbit coupling, which is left out, splits the 5f bands of plutonium, and may change this gap markedly.", "HSE06 with spin–orbit coupling isn't set up here for magnets.", "The remaining notes are on the crystal's structure and ground state.", "A partly filled 5f shell has several states in r²SCAN, and a calculation can end in one that is up to 0.1 eV per atom above the lowest, with another gap and another ranking of the magnetic orders.", "r²SCAN puts the filled 5f levels of plutonium too high and the empty ones too low, so the real gap may be much wider than r²SCAN's, as it was by 1.5 to 2 eV in our tests of three dioxides.", "The ground state's two gaps alone don't show whether spin–orbit coupling has inverted the bands.", "r²SCAN+rVV10 can choose the wrong magnetic order, or give one to a crystal that really has none."], "caution": "The crystal's structure or ground state is in some doubt; see the notes after the results.", "values": {"band_gap_eV": 1.07, "gap_type": "indirect, but nearly direct", "valence_top_at": "Γ", "conduction_bottom_at": "M", "least_direct_gap_eV": 1.1, "least_direct_gap_at": "Γ", "band_gap_with_spin_orbit_eV": null}, "structure": {"cell": {"a": 6.993, "c": 13.551}, "sites": [["Rb", "2b", 0, 0, 0], ["Sc", "2c", "1/3", "2/3", 0.25], ["Pu", "2d", "2/3", "1/3", 0.25], ["Cl", "12i", 0.0311, 0.3849, 0.1412]], "relaxed_in": "r²SCAN+rVV10", "starting_structure": "a calculated one from the Alexandria database"}, "ground_state": {"method": "r²SCAN+rVV10", "program": "dft", "energy_above_hull_meV_per_atom": 57, "band_gap_eV": 0.29, "band_gap_with_spin_orbit_eV": 0.1, "magnetic_order": "ferromagnetic", "kind_of_order_is_decided_in_this_method": false}, "notes_on_the_results": {"notes": ["Both edges belong to the majority spin.", "The remaining notes are on the crystal's structure and ground state.", "The ground state's moments on plutonium are the spins alone, without the orbital moments that spin–orbit coupling brings. The real moments on plutonium, and their order, may be quite different, or they may vanish.", "The magnetic order is undecided, since the lowest states are too close to rank with confidence."]}, "run_times": {"this_property": ["HSE06 single point with band energies (18 atoms, 18 k-points, bands at 2 k-points, spin-polarised): 3.6 min on 16 vCPUs (Intel Xeon).", "HSE06 single point with band energies (18 atoms, 18 k-points, bands at 2 k-points, spin-polarised): 2.3 min on 32 vCPUs (Intel Xeon).", "PBEsol+U single point, 2 runs (18 atoms, 12 k-points, spin-polarised): 16 to 20 s each on 4 vCPUs (Intel Xeon).", "PBEsol+U search for the lowest filling of the orbitals (18 atoms, 12 k-points, spin-polarised, light settings): 68 s on 4 vCPUs (Intel Xeon).", "Together these used 2.3 vCPU-hours."]}}